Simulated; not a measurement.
{"title": "On SnF₄(001), one Sn atom takes 1 Cl in exchange for the surface's halide", "sort": "ligand exchange", "process": "A model of a step in thermal atomic layer etching. Materials and reagents are varied systematically, so this pair needn't be a known or workable etch.", "surface": "SnF₄(001). The reacting atom is one of the top Sn atoms, chosen for its low coordination. It starts with 6 F as neighbours, of which 2 F are terminal.", "notation": "Each energy is that of its equation's right side less the left, so it's negative where energy is released. What isn't in square brackets is a gas.", "series": [{"series": "On fluorides and fluorinated surfaces, a metal atom takes 1 Cl in exchange for the surface's halide", "what_changes": "the surface", "here": "SnF₄(001)"}, {"series": "On SnF₄(001), one Sn atom takes 1 of an anionic ligand in exchange for the surface's halide", "what_changes": "the ligand", "here": "Cl"}, {"series": "On SnF₄(001), one Sn atom takes one Cl after another", "what_changes": "their number", "here": 1}], "method": {"slab": "The slab was cut from the crystal, at r²SCAN+rVV10's lattice, as a stoichiometric and nonpolar one whose ending the learned potential PET-MAD chose. Both its sides were relaxed in r²SCAN+rVV10 before its lowest atoms were held. For this record DFT relaxed all but the 40 held atoms of the slab's 150 (Sn₃₀F₁₂₀), in a periodic cell of 12.84 by 12.84 Å at 90° (1.65 nm²) that is 30 Å high.", "dft": "Plane-wave PAW DFT in our DFT code, with a cutoff of 570 eV (around which the plane waves fade out), the Γ point alone, Gaussian smearing of 0.02 eV and a dipole correction. Each gas is one molecule in a box, at the same cutoff. Structures were converged on r²SCAN+rVV10's own forces, to 0.03 eV/Å unless a doubt says otherwise, by our optimiser, in which a learned potential only chooses the next point. Each energy is then a single point with a search for lower electronic states, magnetic ones included. The values in HSE06-D3(BJ), rev-vdW-DF2, RPBE and ωB97M-V are such single points on r²SCAN+rVV10's structures, and not those methods' own minima or saddles. RPBE has no dispersion term, so can put a state that dispersion binds, as it does a large adsorbed molecule, far too high.", "search": "Each changed surface was searched with the potential PET-MAD-S 1.6, learned from r²SCAN without spin, with D3(BJ) added, in 144 to 480 relaxations from random starts, short hot dynamics, ligands placed anew and hops of anions. Only forms in which every ligand is whole and bonded to the reacting atom, and no other metal atom has moved by over 1.6 Å, were counted. Those counts include a deeper search, from new starts and with more moves of anions, for the surface without its Sn atom and 4 F. The vacancy was also searched without the limit on moves, which gained 0.1 eV at most. Molecules' shapes and spins were searched with the learned potential OrbMol-v2. DFT relaxed the lowest one or few of each, and its own lowest is given. A lower form may exist.", "crystal": "The bulk crystal is SnF₄ in the space group I4/mmm, relaxed in r²SCAN+rVV10, with a 6×6×7 mesh of k-points."}, "known_errors": ["This sort missed our check against the temperatures at which chlorosilanes and TiCl₄ begin to etch fluoride powders, which tests only an order. Over 17 cases, the energy of an atom's whole removal from one flat face in r²SCAN+rVV10 put 28 of 38 like pairs (74%) in the measured order, where the mark was 75% and chance gives 50%. Those cases rest on seven slabs, and no other ligand or sort of surface was tested.", "A search with twice the effort and another seed led DFT to a form of one of the changed surfaces over 0.1 eV lower in 11 of 46 repeated cases (by up to 1.33 eV). Those repeats were made without any deeper search. On halides, slabs with 1.5 to 2.1 times the atoms changed 12 cases' energies by 0.076 eV on average (2.1% of their mean size), and by at most 0.22. VASP, on the same structures and where it found the same total moments, changed 26 cases' energies by 0.035 eV on average (1.3% of their mean size), and by at most 0.18. A finer k-mesh changed 24 cases' energies by 0.007 eV on average (0.2% of their mean size), and by at most 0.08.", "With two or more ligands on the atom, one search alone can miss a far lower form. ", "Molecules and crystals passed our check of the changes between like cases, against measured or tabulated enthalpies, which include the vibrations that these energies lack. r²SCAN+rVV10's mean errors, with their shares of the enthalpies' mean size, were 0.17 eV (5%) for 19 sublimations of halides, 0.10 eV (9%) for 13 gaseous dimers and adducts, 0.31 eV (33%) for 9 gas reactions that each exchange two to four F for Cl (half of it from InF₃ alone) and 0.33 eV (35%) for 4 reactions that form gaseous acetylacetonates. In the first two groups its values mostly lie above the enthalpies. On r²SCAN+rVV10's structures the four shares were 4, 8, 50 and 52% in HSE06-D3(BJ); 11, 10, 39 and 46% in rev-vdW-DF2; 43, 42, 41 and 53% in RPBE; 4, 5, 35 and 24% in ωB97M-V.", "Energies are electronic ones, extrapolated to no smearing, with no zero-point, thermal or entropy terms and no spin–orbit coupling. They hold for this slab and coverage, and the slab's size wasn't varied for this case.", "These are differences between minima. No barrier was calculated, nor any decomposition of the ligands, and each gas is the one written molecule, though some would condense or form larger ones."], "values": [{"quantity": "energy to take up the last ligand from its acid", "definition": "[the starting surface] + HCl → [the surface with 1 Cl on its Sn atom and 1 F fewer] + HF", "eV": {"r²SCAN+rVV10": -0.29, "HSE06-D3(BJ)": -0.43, "rev-vdW-DF2": -0.33, "RPBE": -0.2, "ωB97M-V": -0.36}, "agreement": "The 4 methods with dispersion agree on the sign, and span 0.14 eV, or 48% of r²SCAN+rVV10's value. RPBE, without dispersion, has the same sign as r²SCAN+rVV10."}, {"quantity": "energy for the atom to leave with its ligands", "definition": "[the surface with 1 Cl on its Sn atom and 1 F fewer] → [the surface without its Sn atom and 4 F] + SnF₃Cl", "eV": {"r²SCAN+rVV10": 4.44, "HSE06-D3(BJ)": 3.97, "rev-vdW-DF2": 3.19, "RPBE": 1.27, "ωB97M-V": 4.22}, "agreement": "The 4 methods with dispersion agree on the sign, and span 1.25 eV, or 28% of r²SCAN+rVV10's value. RPBE, without dispersion, has the same sign as r²SCAN+rVV10."}, {"quantity": "energy for the atom to leave as its plain halide", "definition": "[the starting surface] → [the surface without its Sn atom and 4 F] + SnF₄", "eV": {"r²SCAN+rVV10": 4.56, "HSE06-D3(BJ)": 4.04, "rev-vdW-DF2": 3.28, "RPBE": 1.47, "ωB97M-V": 4.3}, "agreement": "The 4 methods with dispersion agree on the sign, and span 1.28 eV, or 28% of r²SCAN+rVV10's value. RPBE, without dispersion, has the same sign as r²SCAN+rVV10."}, {"quantity": "energy of the whole removal from this site", "definition": "[the starting surface] + HCl → [the surface without its Sn atom and 4 F] + SnF₃Cl + HF", "eV": {"r²SCAN+rVV10": 4.15, "HSE06-D3(BJ)": 3.55, "rev-vdW-DF2": 2.86, "RPBE": 1.08, "ωB97M-V": 3.85}, "agreement": "The 4 methods with dispersion agree on the sign, and span 1.29 eV, or 31% of r²SCAN+rVV10's value. RPBE, without dispersion, has the same sign as r²SCAN+rVV10."}, {"quantity": "energy of the whole removal from the bulk crystal", "definition": "[one Sn atom's share of the bulk crystal] + HCl → SnF₃Cl + HF", "eV": {"r²SCAN+rVV10": 1.72, "HSE06-D3(BJ)": 1.25, "rev-vdW-DF2": 1.05, "RPBE": -0.1, "ωB97M-V": 1.52}, "agreement": "The 4 methods with dispersion agree on the sign, and span 0.67 eV, or 39% of r²SCAN+rVV10's value. RPBE, without dispersion, has the opposite sign to r²SCAN+rVV10."}, {"quantity": "energy to take up the last ligand from another reagent", "definition": "[the starting surface] + SiCl₄ → [the surface with 1 Cl on its Sn atom and 1 F fewer] + SiFCl₃", "eV": {"r²SCAN+rVV10": -0.84, "HSE06-D3(BJ)": -0.86, "rev-vdW-DF2": -0.81, "RPBE": -0.66, "ωB97M-V": -0.88}, "agreement": "The 4 methods with dispersion agree on the sign, and span 0.07 eV, or 8% of r²SCAN+rVV10's value. RPBE, without dispersion, has the same sign as r²SCAN+rVV10."}, {"quantity": "energy of the whole removal from this site by that reagent", "definition": "[the starting surface] + SiCl₄ → [the surface without its Sn atom and 4 F] + SnF₃Cl + SiFCl₃", "eV": {"r²SCAN+rVV10": 3.6, "HSE06-D3(BJ)": 3.11, "rev-vdW-DF2": 2.38, "RPBE": 0.62, "ωB97M-V": 3.33}, "agreement": "The 4 methods with dispersion agree on the sign, and span 1.22 eV, or 34% of r²SCAN+rVV10's value. RPBE, without dispersion, has the same sign as r²SCAN+rVV10."}], "states": {"about": "All of these are r²SCAN+rVV10's, unless a key names another method. An atom's number is its place in the cell, and a bonded neighbour is any atom within about 1.3 times the sum of the covalent radii. A slab's gap and edges are those of the whole thin slab at its k-points, surface states and underside included, so they aren't the material's own. Where a molecule has no bound empty level, its LUMO is a state of its box. The dipole is the whole cell's, and is positive where its positive end is on top. Numbers differ from state to state. Positions are those of the reacting atom, its ligands and their bonded neighbours, or of the atoms around a vacancy, with the vacuum along +z.", "each": [{"state": "the starting surface", "formula": "Sn₃₀F₁₂₀", "bonded_neighbours_Å": {"Sn13": "F79 1.87, F80 1.89, F78 2.03, F83 2.03, F117 2.03, F92 2.03"}, "bonds_that_tie_it_to_the_surface_Å": {"Sn13": [2.03, 2.03, 2.03, 2.03]}, "bader_charges_e": {"Sn13": 2.87}, "gap_eV": {"r²SCAN+rVV10": 4.47, "HSE06-D3(BJ)": 5.94}, "band_edges_from_the_vacuum_eV": {"r²SCAN+rVV10": {"highest_filled": -11.32, "lowest_empty": -6.85}, "HSE06-D3(BJ)": {"highest_filled": -12.55, "lowest_empty": -6.61}}, "dipole_e_Å": 0.0, "positions_Å": "Sn13 6.42 0.00 15.54; F78 7.06 1.93 15.56; F79 6.42 0.00 17.41; F80 6.42 0.00 13.65; F83 8.35 -0.64 15.56; F92 5.78 -1.93 15.56; F117 4.49 0.64 15.56"}, {"state": "the surface with 1 Cl on its Sn atom and 1 F fewer", "formula": "Sn₃₀ClF₁₁₉", "bonded_neighbours_Å": {"Sn13": "F79 1.89, F91 2.05, F82 2.05, F116 2.05, F78 2.05, Cl150 2.27"}, "bonds_that_tie_it_to_the_surface_Å": {"Sn13": [2.05, 2.05, 2.05, 2.05]}, "ligands'_bonds_to_metal_atoms_Å": ["Cl: Cl150–Sn13 2.27"], "rise_from_its_starting_place_Å": 0.08, "bader_charges_e": {"Sn13": 2.7, "Cl150": -0.46}, "gap_eV": {"r²SCAN+rVV10": 3.21, "HSE06-D3(BJ)": 4.2}, "band_edges_from_the_vacuum_eV": {"r²SCAN+rVV10": {"highest_filled": -9.85, "lowest_empty": -6.64}, "HSE06-D3(BJ)": {"highest_filled": -10.59, "lowest_empty": -6.39}}, "dipole_e_Å": 0.19, "positions_Å": "Sn13 6.42 0.00 15.62; F78 7.07 1.94 15.53; F79 6.42 0.00 13.73; F82 8.36 -0.65 15.53; F91 5.78 -1.94 15.54; F116 4.48 0.64 15.53; Cl150 6.42 0.00 17.88"}, {"state": "HCl", "formula": "HCl", "bonded_neighbours_Å": {"H1": "Cl2 1.28"}, "bader_charges_e": {"H1": 0.29, "Cl2": -0.29}}, {"state": "HF", "formula": "HF", "bonded_neighbours_Å": {"H1": "F2 0.92"}, "bader_charges_e": {"H1": 0.72, "F2": -0.72}}, {"state": "the surface without its Sn atom and 4 F", "formula": "Sn₂₉F₁₁₆", "other_starts_relaxed_by_dft_lie_higher_by_eV": [0.0, 0.07, 0.16], "bonded_neighbours_Å": {"F82": "Sn4 1.90", "F78": "Sn21 1.90", "F77": "Sn10 1.86", "F79": "Sn20 1.90", "Sn21": "F113 1.88, F78 1.90, F114 1.92, F123 2.08, F112 2.10, F143 2.13", "Sn15": "F92 1.86, F93 1.88, F102 2.00, F124 2.01, F91 2.04", "Sn10": "F77 1.86, F70 1.88, F67 2.00, F68 2.01, F69 2.04", "Sn20": "F105 1.89, F79 1.90, F111 2.02, F75 2.03, F99 2.04, F110 2.04"}, "gap_eV": {"r²SCAN+rVV10": 3.42, "HSE06-D3(BJ)": 4.88}, "dipole_e_Å": 0.05, "positions_Å": "Sn10 7.72 16.62 15.20; Sn15 5.11 9.08 15.18; Sn20 5.14 15.41 11.73; Sn21 2.71 14.12 15.61; F77 7.22 15.30 16.40; F78 4.50 13.52 15.63; F79 5.30 15.49 13.62; F82 8.34 12.18 15.63"}, {"state": "SnF₃Cl", "formula": "SnClF₃", "bonded_neighbours_Å": {"Sn1": "F3 1.89, F2 1.89, F4 1.89, Cl5 2.27"}, "bader_charges_e": {"Sn1": 2.55, "F2": -0.69, "F3": -0.69, "F4": -0.69, "Cl5": -0.49}, "homo_lumo_gap_eV": {"r²SCAN+rVV10": 5.31, "HSE06-D3(BJ)": 6.35}, "positions_Å": "Sn1 8.05 8.14 7.97; F2 9.15 9.15 6.83; F3 6.75 7.30 6.89; F4 7.13 9.35 9.09; Cl5 9.24 6.63 9.18"}, {"state": "SnF₄", "formula": "SnF₄", "bonded_neighbours_Å": {"Sn1": "F5 1.88, F4 1.88, F2 1.88, F3 1.88"}, "bader_charges_e": {"Sn1": 2.72, "F5": -0.68}}, {"state": "SiCl₄", "formula": "SiCl₄", "bonded_neighbours_Å": {"Si1": "Cl3 2.02, Cl2 2.02, Cl5 2.02, Cl4 2.02"}, "bader_charges_e": {"Si1": 3.03, "Cl5": -0.76}}, {"state": "SiFCl₃", "formula": "SiCl₃F", "bonded_neighbours_Å": {"Si1": "F2 1.57, Cl3 2.01, Cl4 2.01, Cl5 2.01"}, "bader_charges_e": {"Si1": 3.14, "F2": -0.86, "Cl5": -0.76}}]}, "run_times": ["r²SCAN+rVV10 relaxation in our DFT code, with the learned potential PET-MAD choosing the steps, 11 runs (145 to 150 atoms): 50 to 123 s each on 16 vCPUs (AMD EPYC).", "r²SCAN+rVV10 single point in our DFT code, with a search for lower electronic states, 11 runs (145 to 150 atoms): 74 to 197 s each on 16 vCPUs (AMD EPYC, AMD EPYC 9755).", "search for low forms with the learned potential PET-MAD and D3(BJ), 5 runs (145 to 150 atoms): 1,946 to 8,498 s each on 16 vCPUs (AMD EPYC, Intel Xeon).", "search for low forms with the learned potential PET-MAD and D3(BJ) (150 atoms): 3,029 s on 32 vCPUs (AMD EPYC).", "rev-vdW-DF2 single point in our DFT code, with a search for lower electronic states, 4 runs (145 to 150 atoms): 54 to 59 s each on 16 vCPUs (AMD EPYC).", "RPBE single point in our DFT code, with a search for lower electronic states, 4 runs (145 to 150 atoms): 41 to 105 s each on 16 vCPUs (AMD EPYC).", "HSE06-D3(BJ) single point in our DFT code, with a search for lower electronic states, 3 runs (145 to 150 atoms): 19 to 20 s each on one H200.", "ωB97M-V single point in our DFT code, with a search for lower electronic states, 3 runs (145 to 150 atoms): 34 to 40 s each on one H200.", "search for a molecule's low forms with the learned potential OrbMol-v2, 6 runs (2 to 5 atoms): 9 to 18 s each on 8 vCPUs (AMD EPYC).", "r²SCAN+rVV10 relaxation of a molecule in our DFT code, with the learned potential OrbMol-v2 choosing the steps, 6 runs (2 to 5 atoms): 12 to 19 s each on 16 vCPUs (AMD EPYC).", "r²SCAN+rVV10 single point of a molecule in our DFT code, with a search for lower electronic states, 6 runs (2 to 5 atoms): 31 to 37 s each on 8 vCPUs (AMD EPYC).", "rev-vdW-DF2 single point of a molecule in our DFT code, with a search for lower electronic states, 6 runs (2 to 5 atoms): 18 to 26 s each on 8 vCPUs (AMD EPYC).", "RPBE single point of a molecule in our DFT code, with a search for lower electronic states, 6 runs (2 to 5 atoms): 9 to 13 s each on 8 vCPUs (AMD EPYC).", "HSE06-D3(BJ) single point of a molecule in our DFT code, with a search for lower electronic states, 4 runs (2 to 5 atoms): 17 to 28 s each on 8 vCPUs (AMD EPYC).", "ωB97M-V single point of a molecule in our DFT code, with a search for lower electronic states, 4 runs (2 to 5 atoms): 60 to 99 s each on 8 vCPUs (AMD EPYC).", "HSE06-D3(BJ) single point of a molecule in our DFT code, with a search for lower electronic states, 2 runs (5 atoms): 10 to 12 s each on one H200.", "ωB97M-V single point of a molecule in our DFT code, with a search for lower electronic states, 2 runs (5 atoms): 13 to 14 s each on one H200.", "HSE06-D3(BJ) single point in our DFT code, with a search for lower electronic states (145 atoms): 587 s on 16 vCPUs (Intel Xeon 6975P-C).", "ωB97M-V single point in our DFT code, with a search for lower electronic states (145 atoms): 1,337 s on 16 vCPUs (AMD EPYC).", "r²SCAN+rVV10 single point of the bulk crystal in our DFT code, with a search for lower electronic states (5 atoms): 7 s on 16 vCPUs (AMD EPYC).", "rev-vdW-DF2 single point of the bulk crystal in our DFT code, with a search for lower electronic states (5 atoms): 5 s on 16 vCPUs (AMD EPYC).", "RPBE single point of the bulk crystal in our DFT code, with a search for lower electronic states (5 atoms): 6 s on 16 vCPUs (AMD EPYC).", "HSE06-D3(BJ) single point of the bulk crystal in our DFT code, with a search for lower electronic states (5 atoms): 16 s on one H200.", "ωB97M-V single point of the bulk crystal in our DFT code, with a search for lower electronic states (5 atoms): 18 s on one H100."]}